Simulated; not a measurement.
{"formula": "La2Pt3Al4Ge", "space_group": "P-4m2", "property": "plasma frequency and Fermi velocity", "method": {"name": "r²SCAN", "program": "The DFT code and BoltzTraP2 26.3.1", "known_error": "In our tests on 28 metals, its plasma frequencies missed the measured ones by 13% in the median and were mostly too high, most of all in the magnets Fe and FeSn, at 1.7 and 2.6 times the measured."}, "notes": ["BoltzTraP2 interpolated the bands from 1672 irreducible k-points. The sums over the Fermi surface are at 300 K, without spin–orbit coupling. The plasma frequency is Drude's, unscreened. All electrons are taken to have one mean free path λ, which isn't calculated. Correlations that make electrons heavier are left out."], "structure": {"cell": {"a": 4.384, "c": 10.26}, "sites": [["La", "2g", 0, 0.5, 0.2475], ["Pt", "1a", 0, 0, 0], ["Pt", "2g", 0, 0.5, 0.6264], ["Al", "1c", 0.5, 0.5, 0.5], ["Al", "1d", 0, 0, 0.5], ["Al", "2g", 0, 0.5, 0.8661], ["Ge", "1b", 0.5, 0.5, 0]], "relaxed_in": "r²SCAN", "starting_structure": "a calculated one from the Alexandria database"}, "values": {"plasma_frequency_eV": 3.93, "rms_fermi_velocity_1e5_m_per_s": 4.74, "resistivity_times_mean_free_path_1e-16_ohm_m2": 16.5, "lowest_plasma_frequency_eV": 1.96, "highest_plasma_frequency_eV": 4.61, "resistivity_times_mean_free_path_along_best_axis_1e-16_ohm_m2": 12.2, "resistivity_times_mean_free_path_along_worst_axis_1e-16_ohm_m2": 52.8}, "ground_state": {"method": "r²SCAN", "program": "dft", "energy_above_hull_meV_per_atom": 66, "magnetic_order": "none"}, "notes_on_the_results": {"notes": ["The plasma frequency is 4.61 eV in the ab plane and 1.96 along c, with a root mean square of 3.93. On their own k-mesh, these sums have 0.52 states per eV and atom at the Fermi level.", "The resistivity times λ is 12.2 × 10⁻¹⁶ Ω m² in the ab plane and 52.8 along c, with a harmonic mean of 16.5."]}, "run_times": {"this_property": ["r²SCAN single point with band energies (10 atoms, 256 k-points, bands at 50 k-points): 22 s on 4 vCPUs (AMD EPYC).", "r²SCAN single point with band energies, 9 runs (10 atoms, 256 k-points): from 14 s (bands at 115 k-points) to 31 s (bands at 836 k-points) on 16 vCPUs (AMD EPYC), summing to 3.1 min.", "BoltzTraP2, band interpolation and Boltzmann transport, 5 runs (10 atoms, 7 bands): from 3 s (50 irreducible k-points) to 19 s (1,672 irreducible k-points) on 4 vCPUs (Intel Xeon), summing to 38 s.", "Together these used 54 vCPU-minutes."]}}